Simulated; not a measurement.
{"formula": "CaFe3F9", "space_group": "P2_1/m", "property": "band gap and magnetic moments under pressure", "method": {"name": "r²SCAN+U (U = 2.5 eV on Fe), from cells of slightly less and more volume with the shape and atoms relaxed, at 0 K", "program": "dft", "known_error": "In our tests of r²SCAN on nine mostly stiff crystals without moments, the gap's dE/d ln V was on average 1.0 eV from the measured one and its dE/dP 7 meV per GPa, though a soft crystal's error per GPa can be many times that, and those tests say nothing of a magnet's slopes."}, "notes": ["The remaining notes are on the crystal's structure and ground state.", "In our tests on five chlorides and bromides, the gap in r²SCAN with a U was up to 1.5 eV too narrow. We have tested no fluoride, whose gap may be several eV too narrow.", "r²SCAN+U can choose the wrong magnetic order, or give one to a crystal that really has none."], "caution": "Some of these results are doubtful; see the notes after them.", "values": {"gap_slope_with_pressure_meV_per_GPa": -8.4, "gap_slope_with_log_volume_eV": 0.59, "least_direct_gap_slope_with_log_volume_eV": 0.54, "log_moment_slope_with_log_volume": 0.02, "hydrostatic_bulk_modulus_GPa": 70.1}, "structure": {"cell": {"a": 5.418, "b": 7.472, "c": 8.235, "beta": 94.02}, "sites": [["Ca", "2e", 0.0333, 0.25, 0.4271], ["Fe", "2a", 0, 0, 0], ["Fe", "4f", 0.4662, 0.0071, 0.6952], ["F", "2e", 0.0962, 0.25, 0.9738], ["F", "2e", 0.3123, 0.25, 0.649], ["F", "2e", 0.4016, 0.25, 0.3067], ["F", "4f", 0.1255, 0.5629, 0.789], ["F", "4f", 0.2481, 0.5481, 0.4738], ["F", "4f", 0.3149, 0.5509, 0.1076]], "relaxed_in": "r²SCAN+U (U = 2.5 eV on Fe)", "starting_structure": "a calculated one from the Alexandria database"}, "ground_state": {"method": "r²SCAN+U", "program": "dft", "energy_above_hull_meV_per_atom": 22, "band_gap_eV": 1.01, "magnetic_order": "antiferromagnetic"}, "notes_on_the_results": {"notes": ["With 2% less and more volume (steps of 0.02 in ln V), and the shape and atoms relaxed, in the same magnetic order, the pressure changes by +1.46 and −1.35 GPa, which is a bulk modulus of 70.1 GPa. Each 1% of volume changes a by 0.32%, b by 0.33% and c by 0.36%, and the angles too.", "The r²SCAN+U gap changes by −12 meV when squeezed and by +12 meV when stretched, so dE/d ln V is 0.59 eV and dE/dP is −8.4 meV per GPa.", "The least direct gap changes by −11 meV when squeezed and by +11 meV when stretched, so its dE/d ln V is 0.54 eV and its dE/dP is −7.7 meV per GPa.", "The integral of the spin density's size, which is 0.96 μB per atom, changes by −0.05% when squeezed and by +0.05% when stretched, so d ln m/d ln V is 0.02.", "A slope of under 1 eV in the volume is within the method's error, so even its sign is unsure."]}, "run_times": {"this_property": ["r²SCAN+U relaxation in a fixed cell, 7 runs (26 atoms, 126 k-points, spin-polarised): from 47 s (2 steps) to 7.0 min (7 steps) on 16 vCPUs, summing to 17 min.", "r²SCAN+U single point with band energies, 3 runs (26 atoms, 126 k-points, spin-polarised): from 49 s (bands at 73 k-points) to 59 s (bands at 67 k-points) on 16 vCPUs (AMD EPYC), summing to 2.7 min.", "Together these used 5.3 vCPU-hours."]}}